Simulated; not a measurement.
{"formula": "SrLaZn", "space_group": "I4mm", "property": "electric field gradients and quadrupole couplings", "method": {"name": "r²SCAN", "program": "dft", "known_error": "In our tests on 74 crystals, none a known magnet or with a U, 83 quadrupole couplings lay typically 10% from the measured ones, but small ones can be far off, and in four salts with nearly degenerate d orbitals Fe's Mössbauer splittings were mostly 1.6 to 3 times too large."}, "notes": ["The gradients are for atoms at rest. Vzz is the tensor's principal value of largest size. A coupling is the size of eQVzz/h, for the isotope's tabulated quadrupole moment Q (Stone, IAEA, INDC(NDS)-0833, 2021).", "The gradients are those of the magnetic state, whose order, uneven filling of the orbitals or slight distortion can give a site a gradient or an asymmetry that the structure's symmetry forbids. Where it makes a site's atoms differ, the largest is given. An NQR line leaves out the hyperfine field of that order, which would split it."], "caution": "Some of these results are doubtful; see the notes after them.", "values": {"sites": {"Sr": {"Vzz_1e21_V_per_m2": -1.91, "asymmetry": 0.0, "isotope": "87Sr", "quadrupole_coupling_size_MHz": 14.1, "highest_NQR_line_MHz": 2.35}, "La": {"Vzz_1e21_V_per_m2": 0.36, "asymmetry": 0.0, "Vzz_axis": "along c", "isotope": "139La", "quadrupole_coupling_size_MHz": 1.81, "highest_NQR_line_MHz": 0.388}, "Zn": {"Vzz_1e21_V_per_m2": 0.71, "asymmetry": 0.0, "isotope": "67Zn", "quadrupole_coupling_size_MHz": 2.09, "highest_NQR_line_MHz": 0.627}}}, "structure": {"cell": {"a": 3.821, "c": 14.088}, "sites": [["Sr", "2a", 0, 0, 0], ["La", "2a", 0, 0, 0.261], ["Zn", "2a", 0, 0, 0.644]], "relaxed_in": "r²SCAN", "starting_structure": "a calculated one from the Alexandria database"}, "ground_state": {"method": "r²SCAN", "program": "dft", "energy_above_hull_meV_per_atom": null, "magnetic_order": "antiferromagnetic"}, "notes_on_the_results": {"notes": ["At La, a coarser mesh of k-points changes the gradient by 5%.", "At Sr and Zn, a coarser mesh of k-points may change the gradient by up to a quarter, or by 0.04 × 10²¹ V/m² where it is small.", "The remaining notes are on the crystal's structure and ground state.", "Each spin is spread over several atoms or lies between them. The spin density's absolute value adds up to 0.45 μB per formula unit, and the moments within atomic spheres, without their signs, to 0.17. The state that counts as parallel spins has a net moment of 0.24 μB per formula unit. DFT often gives a metal weak moments that the real one lacks, so this one's may not be real."]}, "run_times": {"this_property": ["r²SCAN single point with electric field gradients, 2 runs (6 atoms, spin-polarised): 2.2 min (1,800 k-points) and 4.0 min (864 k-points) on 4 vCPUs (Intel Xeon)."]}}